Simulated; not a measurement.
{"film": "amorphous InGaZnO₄", "defect": "an oxygen vacancy", "method": "Plane-wave PAW DFT in VASP 6.6.1, with the potentials In_d, Ga_d_GW, Zn, O and H, at 450 eV, in a periodic amorphous cell of about 72 metal atoms, made self-consistent at the one k-point (¼, ¼, ¼). Each run begins with a rough one in PBEsol, which in a charged cell gives a BRMIX warning, as it starts from neutral atoms. Every run is a single point at a structure that r²SCAN relaxed in our DFT code, in a cell that a learned potential had quenched. A defect's structure is a minimum from a search about one site. It needn't be the lowest there, nor its charge the stable one. The cell has one defect for about 100 O, and a uniform background cancels any charge. Its O are matched to the perfect film's by the least movement, which also names any vacant site, and a distance from the defect is from the nearest of that site and its H. The O K edge is the absorption of X-rays by one O's 1s electron, in the dipole approximation, as the mean of three polarisations. The cell is made self-consistent, without spin, with a whole 1s electron or half of one taken from that O and from the cell, in the meta-GGA r²SCAN or LAK. With that density held, the empty levels are found at four special k-points. A line's energy is its level, plus the cost in total energy of the whole hole in the same functional, plus one constant for each method, which puts crystalline ZnO's highest peak at 537.6 eV, the median of seven published spectra, which span 1.1 eV. Lines are Gaussians, 1 eV wide at half height, and there are no vibrations or excitations of a second electron. Everything is for 528 to 548 eV. The edge is where the cross-section first reaches 0.25 Mb, the mean energy is weighted by it, and a peak is a maximum that stands out by 3% of the highest. An initial-state shift is the depth of r²SCAN's 1s level with no hole, less the mean in the perfect cell. For that, the levels of the half of the atoms that lie furthest from the defect are aligned with the perfect cell's. The O is the hydroxyl's, or at a vacancy the one within 4 Å whose level the vacancy changes most, up or down. It's compared with the O at the same site of the perfect film. A film's spectrum would be the mean over all its O. The initial-state shifts aren't corrected for the charged defect's periodic images or background. In, Ga and Zn count as bonded to O within 2.65, 2.35 and 2.5 Å, and to H within 2.45, 2.2 and 2.25, and H to O within 1.3.", "film's_making": "The film is modelled by 8 cubic, periodic and stoichiometric cells of 168 atoms, with no surface and no hydrogen of their own. A learned potential cooled each from a melt, at 10 K/ps from 1,900 to 700 K, at no pressure. r²SCAN relaxed the cells to zero pressure, though a cube keeps a shear stress of about 1 GPa, and aged them: it put a vacancy (neutral, and +2) or a proton at each O, or a hydride beside each metal atom, relaxed, undid that and relaxed again, and kept any form that was over 0.04 eV lower with no O–O or metal–metal bond. A wider search can still find lower ones. A sputtered or ALD film isn't made so, and its structure may differ.", "known_errors": "At three sites in r²SCAN with a whole hole, a 3×3×3 mesh in place of the four k-points changed the cross-section by 1% on average, and moved the edge and peaks by at most 0.1 eV, though a faint peak can come or go. No larger cell was tried, and no second code has repeated a spectrum.", "lab_check": "Six measured peaks of crystalline β-Ga₂O₃, In₂O₃ and Mg(OH)₂ were compared with our nearest ones. On the scale that we had fixed beforehand, from the highest peaks of ZnO and MgO, r²SCAN's with a whole hole were 1.0 eV off on average, or 30% of the peaks' spacing, which misses our bar of 15%. That matched different peaks of MgO, so after seeing the spectra we set the scale here on ZnO alone. On it the miss is 0.5 eV (15%) with a whole hole in either functional, which is no fresh test. Half a hole does as well on the oxides, but gives no separate first peak in the hydroxide. The heights weren't checked, and we found no measured spectrum of a film like these or of a defect.", "series": "O K edges: oxygen vacancies in amorphous InGaZnO₄", "cell": {"name": "cell 4, site 122, from a later search", "atoms_with_no_defect": "In24 Ga24 Zn24 O96", "side_Å": 12.96, "film's_density_g/cm³": 5.84}, "charge": "+2", "metals_about_the_vacant_site_in_the_perfect_film": "In3", "atoms_within_4_Å_of_the_defect_or_described_below,_by_their_numbers_in_this_cell,_xyz_in_Å": "the vacant site: 0.00 0.00 0.00; O 160: 1.02 0.81 -1.17; In 15: -1.04 0.92 -1.61; In 22: 0.70 -1.93 -0.77; In 19: 0.61 -0.16 2.33; O 93: 1.24 -1.78 1.21; O 141: -0.79 -1.22 -2.12; O 159: -1.43 0.10 2.27; O 120: -1.76 2.18 -0.04; O 144: 1.82 1.44 1.78; Ga 29: -1.90 1.85 1.76; In 3: 2.36 2.31 -0.21; Ga 40: 2.37 0.17 -2.46; O 150: 2.30 -1.61 -2.05; O 95: -2.96 -1.93 0.23; O 82: -3.05 0.38 -1.93; Zn 62: -2.90 -1.67 -1.72; O 107: 0.85 3.76 0.30; Zn 59: -0.85 3.82 -0.51", "O": "atom 93", "is": "the most changed O within 4 Å", "neighbours_(and_how_many_O_each_metal_has)": "In at 2.06 Å (4 O), In at 2.07 Å (4 O), In at 2.17 Å (6 O)", "from_the_defect_Å": 2.48, "in_the_perfect_film": "In at 2.05 Å (5 O), In at 2.10 Å (5 O), In at 2.15 Å (5 O)", "moved_from_there_Å": 0.27, "initial-state_shift_in_r²SCAN_eV": 0.43, "of_which_the_change_from_the_perfect_film_eV": 0.96, "absorption_in_the_perfect_film": {"cross-section_in_Mb_at_every_0.5_eV_from_528_eV": {"r²SCAN, whole hole": "0.00 0.00 0.00 0.00 0.02 0.06 0.15 0.36 0.68 1.00 1.06 0.77 0.55 0.57 0.64 0.70 0.74 0.68 0.60 0.59 0.63 0.63 0.57 0.49 0.51 0.56 0.48 0.38 0.37 0.35 0.36 0.43 0.44 0.38 0.33 0.31 0.32 0.33 0.32 0.32 0.35", "r²SCAN, half a hole": "0.00 0.00 0.00 0.02 0.05 0.10 0.21 0.37 0.61 0.97 1.09 0.84 0.69 0.69 0.72 0.82 0.88 0.81 0.76 0.77 0.80 0.77 0.65 0.60 0.69 0.70 0.60 0.54 0.45 0.40 0.46 0.51 0.50 0.42 0.36 0.36 0.38 0.37 0.36 0.38 0.38", "LAK, whole hole": "0.00 0.00 0.00 0.00 0.02 0.06 0.17 0.38 0.69 0.98 1.01 0.74 0.58 0.60 0.66 0.70 0.71 0.63 0.56 0.57 0.61 0.61 0.54 0.46 0.48 0.55 0.48 0.39 0.37 0.36 0.37 0.42 0.41 0.36 0.32 0.31 0.32 0.32 0.31 0.32 0.34"}, "peaks_in_eV_(and_Mb)": {"r²SCAN, whole hole": "532.8 (1.09), 536.0 (0.74), 538.2 (0.64), 540.5 (0.56), 543.8 (0.45)", "r²SCAN, half a hole": "532.8 (1.10), 536.0 (0.88), 538.1 (0.80), 540.3 (0.71), 543.6 (0.51)", "LAK, whole hole": "532.8 (1.05), 535.8 (0.71), 538.2 (0.62), 540.5 (0.55), 543.7 (0.43)"}, "edge_eV": {"r²SCAN, whole hole": 531.28, "r²SCAN, half a hole": 531.13, "LAK, whole hole": 531.23}, "mean_energy_eV": {"r²SCAN, whole hole": 538.19, "r²SCAN, half a hole": 538.32, "LAK, whole hole": 538.15}}, "absorption_with_the_defect": {"cross-section_in_Mb_at_every_0.5_eV_from_528_eV": {"r²SCAN, whole hole": "0.00 0.00 0.00 0.00 0.03 0.11 0.20 0.43 0.93 1.12 0.94 0.78 0.61 0.53 0.60 0.68 0.69 0.66 0.61 0.55 0.53 0.50 0.47 0.47 0.48 0.46 0.47 0.47 0.39 0.34 0.35 0.36 0.36 0.35 0.30 0.29 0.33 0.35 0.36 0.35 0.35", "r²SCAN, half a hole": "0.00 0.00 0.00 0.01 0.04 0.12 0.24 0.50 0.85 1.01 1.06 0.98 0.78 0.70 0.73 0.79 0.83 0.82 0.77 0.74 0.71 0.62 0.58 0.58 0.55 0.57 0.61 0.55 0.46 0.44 0.43 0.42 0.41 0.36 0.33 0.35 0.37 0.39 0.38 0.37 0.38", "LAK, whole hole": "0.00 0.00 0.00 0.01 0.05 0.15 0.21 0.49 0.95 1.03 0.89 0.76 0.62 0.56 0.63 0.68 0.68 0.63 0.56 0.51 0.50 0.48 0.46 0.46 0.46 0.44 0.44 0.45 0.39 0.34 0.35 0.36 0.35 0.33 0.29 0.29 0.33 0.34 0.35 0.34 0.34"}, "peaks_in_eV_(and_Mb)": {"r²SCAN, whole hole": "532.4 (1.13), 535.9 (0.69)", "r²SCAN, half a hole": "533.0 (1.06), 536.2 (0.83), 541.0 (0.61)", "LAK, whole hole": "532.3 (1.05), 535.7 (0.68)"}, "edge_eV": {"r²SCAN, whole hole": 531.19, "r²SCAN, half a hole": 531.02, "LAK, whole hole": 531.12}, "mean_energy_eV": {"r²SCAN, whole hole": 538.0, "r²SCAN, half a hole": 538.05, "LAK, whole hole": 537.93}}, "change_from_the_perfect_film_eV": {"edge": {"r²SCAN, whole hole": -0.09, "r²SCAN, half a hole": -0.11, "LAK, whole hole": -0.11}, "mean energy": {"r²SCAN, whole hole": -0.2, "r²SCAN, half a hole": -0.26, "LAK, whole hole": -0.22}}, "run_times": ["r²SCAN ground state, with core levels and field gradients, in VASP, 2 runs (167 to 168 atoms): 881 to 1,881 s each on 16 vCPUs (AMD EPYC, Intel Xeon).", "r²SCAN single point with a core hole, and its absorption at that density, in VASP, 2 runs (167 to 168 atoms): 1,592 to 2,214 s each on 16 vCPUs (Intel Xeon).", "r²SCAN single point with half a core hole, and its absorption at that density, in VASP, 2 runs (167 to 168 atoms): 1,356 to 2,543 s each on 16 vCPUs (AMD EPYC, Intel Xeon).", "LAK single point with a core hole, and its absorption at that density, in VASP, 2 runs (167 to 168 atoms): 1,656 to 2,602 s each on 16 vCPUs (Intel Xeon).", "LAK ground state, with core levels and field gradients, in VASP, 2 runs (167 to 168 atoms): 911 to 994 s each on 16 vCPUs (AMD EPYC)."]}